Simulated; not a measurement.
{"what": "Modifying a surface, as before an etch: added I, on bare Ag(100)", "coverage": "4 I atoms in the cell, which is 3.0 per nm², or 1/4 for each (1×1) cell of the unreconstructed face", "series": "The coverage changes, through 1, 4, 8, 12 and 16 in the cell.", "method": "Plane-wave PAW DFT in our DFT code, with a smooth cutoff centred on 570 eV, a Γ-centred 3×3 mesh, a dipole correction, and Gaussian smearing of 0.2 eV, extrapolated to zero. Slabs and gases were relaxed in r²SCAN+rVV10. RPBE and rev-vdW-DF2 are single points on the r²SCAN+rVV10 structures and lattice, and of those only rev-vdW-DF2 has dispersion. The cell keeps the untreated lattice, so a modified layer can be strained. Energies have no zero-point, thermal or spin–orbit terms, and none is a barrier. Each slab's energy had a search for lower electronic states, spin-polarised ones included. Each gas is the lowest of a few shapes, in each functional's own lowest spin, which needn't be the measured ground state.", "starting_surface": "Ag₈₀, over 132.9 Å². The slab was cut from the bulk crystal, with 5 atomic layers. The lowest 2 are held at the bulk's places.", "search": "Basin hopping with short anneals, on the learned potentials PET-MAD-XS and PET-MAD-S (1.6), which have no spin, tried 10,715 structures, with the added atoms on the surface, in its bonds and beneath it. The lowest structures with other added elements were also tried here, first on a learned potential. The surface's own atoms could move, but none was added or lost. A structure didn't count if a molecule had come off, if two like added atoms had bonded, if one lay among the held atoms, or if it stood over 6 Å above the starting top. DFT calculated 16 of them and relaxed 6, with PET-MAD-S choosing the optimiser's steps. DFT ranked them without spin, apart from the few that had a search for lower states. The lowest in this cell needn't be the real surface's form, nor one that it can reach.", "known_errors": "This kind's check against measurements passed for structures, and missed for energies and levels. In r²SCAN+rVV10, 25 bond lengths of adatoms on metals, Si and Ge were off by a mean 1.3% (0.03 Å), and the commonest site was right in all 30 layers, though for I on Ni(100) the lowest structure was a rebuilt one, and not the measured overlayer. It overbound H, O, Cl and I on metals by a mean 12% of the bond to the free atom (0.41 eV in 14 cases, against a mark of 8%), and by 28% in the four with a halogen. On those 14, rev-vdW-DF2 erred by 12% and RPBE by 5%. They take the lowest calculated coverage, which can be below the measured one. In r²SCAN+rVV10, eight changes of a work function, ionisation energy or electron affinity were off by a mean 38% (0.51 eV, against a mark of 25%), and 11 of 12 measured signs were right. The largest error was 87% (2.6 eV), for O on diamond, where the search found a rebuilt layer that the real surface needn't have. Against nine measured enthalpies of reactions among main-group gases, the bare electronic energies were off by a mean 2% (0.16 eV) in r²SCAN+rVV10, 8% in RPBE, 5% in rev-vdW-DF2 and 2% in HSE06. Against four of tungsten's fluorides, which also lack spin–orbit coupling, r²SCAN+rVV10 overbound by a mean 7% (0.9 eV). Removal energies haven't been checked against measurements, and aren't etch rates. They can jump by several eV between coverages, with how well the hole heals. Of about 1,600 whose remaining atoms another calculation also reached, a fifth were over 10% lower with the rest in its lowest known form. RPBE's removal energies can be far below the others'. In one test each on Si, TiN and HfO₂, relaxing the slabs in RPBE at its own volume raised them by 1, 5 and 19% (up to 0.65 eV), which closed under a fifth of that difference. A second search, twice as hard and from another seed, ended over 0.05 eV a cell above or below the first in 3 of 78 plain overlayers, and in 33 of 76 rebuilt layers. Those 33 differed by a median 3% of the mean reaction energy (0.04 eV), and four by over 10%. On the same structures and one k-point, VASP differed from our DFT code by a mean 0.7% in both 173 reaction energies (0.01 eV) and 100 removal energies (0.03 eV).", "lowest_structure_in_r²SCAN+rVV10": "The added atoms lie on the surface, and break none of its back bonds.", "reaction_energies_eV (negative is downhill)": [{"reaction": "1/2 I₂(g) → I(surface)", "mean_from_the_starting_surface": {"r²SCAN+rVV10": -2.01, "RPBE": -1.17, "rev-vdW-DF2": -1.68}, "methods_on_its_sign": "they agree", "mean_from_1_to_4_in_the_cell": {"r²SCAN+rVV10": -2.02, "RPBE": -1.19, "rev-vdW-DF2": -1.7}}, {"reaction": "I(g) → I(surface)", "mean_from_the_starting_surface": {"r²SCAN+rVV10": -3.05, "RPBE": -2.17, "rev-vdW-DF2": -2.79}, "methods_on_its_sign": "they agree"}, {"reaction": "HI(g) → I(surface) + 1/2 H₂(g)", "mean_from_the_starting_surface": {"r²SCAN+rVV10": -1.96, "RPBE": -1.13, "rev-vdW-DF2": -1.67}, "methods_on_its_sign": "they agree"}], "taking_off_an_atom": {"about": "The energy to take one atom of the surface into the gas, alone or with ligands from within 5 Å. PET-MAD-S ranked up to 12 unlike atoms that have enough within that reach, mostly with only their own and the nearest others, and DFT relaxed what the easiest of those left behind. That had no further search, so each value is an upper bound on its reaction's energy in this cell. A lone atom was taken from a modified site. Bonds and moves are net changes, since a like atom can drop into the hole. Only these products were tried.", "from_this_surface": [{"leaves_as": "Ag(g)", "its_unpaired_electrons_in_r²SCAN+rVV10": 1, "energy_eV": {"r²SCAN+rVV10": 3.58, "RPBE": 2.19, "rev-vdW-DF2": 3.13}, "methods_on_the_sign": "they agree", "bonds_cut": {"Ag–Ag": 8, "Ag–I": 1}, "atoms_tried": 1, "largest_move_of_the_rest_Å": 0.22}, {"leaves_as": "AgI(g)", "its_unpaired_electrons_in_r²SCAN+rVV10": 0, "energy_eV": {"r²SCAN+rVV10": 3.98, "RPBE": 2.0, "rev-vdW-DF2": 3.38}, "methods_on_the_sign": "they agree", "bonds_cut": {"Ag–Ag": 8, "Ag–I": 3}, "its_ligands": "It had 1 of its 1 ligand already.", "atoms_tried": 1, "largest_move_of_the_rest_Å": 0.09}], "from_the_starting_surface": [{"leaves_as": "Ag(g)", "its_unpaired_electrons_in_r²SCAN+rVV10": 1, "energy_eV": {"r²SCAN+rVV10": 3.69, "RPBE": 2.36, "rev-vdW-DF2": 3.23}, "methods_on_the_sign": "they agree", "bonds_cut": {"Ag–Ag": 8}, "atoms_tried": 1, "largest_move_of_the_rest_Å": 0.04}]}, "the_modified_layer": {"about": "All in r²SCAN+rVV10, as means over each group. For the surface's own atoms, two numbers are the values before and after the modification. Bonds are judged by distance. A back bond joins two of the starting surface's atoms, other than H and terminal groups, and counts as broken once it's 25% longer or another atom has gone into it. ICOHP (more negative for a stronger covalent bond, and not a bond energy) and the bond order ICOBI come from our DFT code's own, still provisional projection, and compare only between bonds of the same elements. Bader's charges are left out where their basins are in doubt. Löwdin's depend on the projection, and show only trends.", "added_atoms": [{"atoms": "4 I, bonded to 4 Ag", "height_over_those_Å": 2.13, "Bader_charge_e": -0.33, "Löwdin_charge_e": -0.39, "I–Ag": {"length_Å": 2.965, "ICOHP_eV": -0.74, "ICOBI": 0.14}}], "lowest_and_highest_added_atom_over_the_starting_top_Å": [2.14, 2.14], "mean_distance_to_the_nearest_like_added_atom_Å": {"I": 5.76}, "the_surface's_atoms": [{"atoms": "16 Ag, bonded to 1 I of the added atoms", "rise_Å": 0.01, "Bader_charge_e": [-0.02, 0.07], "change_of_Löwdin_charge_e": 0.12, "back_bonds_an_atom": {"before": 8.0, "kept": 8.0}, "kept_back_bonds": {"to": "Ag", "length_Å": [2.87, 2.877], "ICOHP_eV": [-0.65, -0.63], "ICOBI": [0.105, 0.098]}}], "broken_back_bonds_in_the_cell": 0}, "levels_eV": {"work_function_before_and_after": {"r²SCAN+rVV10": [4.28, 4.73], "RPBE": [4.05, 4.52], "rev-vdW-DF2": [4.53, 4.86]}, "its_change": {"r²SCAN+rVV10": 0.45, "RPBE": 0.47, "rev-vdW-DF2": 0.33}}, "other_structures": {"others_that_r²SCAN+rVV10_relaxed_to_within_0.01_to_0.2_eV_a_cell": 3, "some_with_other_sites_or_bonds (which needn't be the next lowest)": [{"r²SCAN+rVV10_energy_above_this_one_eV_a_cell": 0.66, "added_atoms": "4 I bonded to 4 Ag. Broken bonds of the surface's own: 8. New ones: 8."}]}, "structure": {"about": "Relaxed in r²SCAN+rVV10, in Cartesian Å, and without its 48 deepest atoms.", "cell": [[11.53, 0.0, 0.0], [0.0, 11.53, 0.0], [0.0, 0.0, 28.0]], "added": ["I 5.77 0.00 12.27", "I 5.77 5.76 12.27", "I 0.00 5.77 12.27", "I 0.00 11.53 12.27"], "others": ["Ag 1.46 10.07 10.14", "Ag 7.23 4.31 10.14", "Ag 10.07 10.07 10.14", "Ag 7.23 1.46 10.14", "Ag 1.46 4.30 10.14", "Ag 4.30 1.46 10.14", "Ag 7.23 10.07 10.14", "Ag 10.07 4.30 10.14", "Ag 4.31 4.31 10.14", "Ag 10.07 7.22 10.14", "Ag 1.46 7.22 10.14", "Ag 7.22 7.23 10.14", "Ag 4.30 7.23 10.14", "Ag 4.31 10.07 10.14", "Ag 1.46 1.46 10.14", "Ag 10.07 1.46 10.14", "Ag 2.88 2.88 8.17", "Ag 8.65 8.65 8.17", "Ag 8.65 2.88 8.17", "Ag 2.88 8.65 8.17", "Ag 5.77 2.88 8.11", "Ag 0.00 8.65 8.11", "Ag 8.65 5.77 8.11", "Ag 2.88 5.77 8.11", "Ag 2.88 0.00 8.11", "Ag 8.65 0.00 8.11", "Ag 5.77 8.65 8.11", "Ag 0.00 2.88 8.11", "Ag 5.77 5.77 8.08", "Ag 5.77 0.00 8.08", "Ag 0.00 5.76 8.08", "Ag 0.00 11.53 8.08"]}, "run_times": ["r²SCAN+rVV10 relaxation of the starting surface in our DFT code, with other functionals' single points (80 atoms): 1,541 s on 16 vCPUs (AMD EPYC).", "r²SCAN+rVV10 relaxations of a gas in our DFT code, with other functionals' single points, 6 runs (1 to 2 atoms): 29 to 745 s each on 8 vCPUs (AMD EPYC).", "relaxations with the treatment undone, on the learned potential PET-MAD-S (1.6): 24 s on 32 vCPUs (AMD EPYC 9755).", "r²SCAN+rVV10 relaxations of the surfaces that products leave behind, in our DFT code, with other functionals' single points, 2 runs (79 to 83 atoms): 731 to 4,282 s each on 32 vCPUs (AMD EPYC, AMD EPYC 9755).", "basin hopping on the learned potentials PET-MAD-XS and PET-MAD-S (1.6), 2 runs (84 atoms): 775 to 785 s each on 16 vCPUs (AMD EPYC, Intel Xeon).", "r²SCAN+rVV10 relaxations of a coverage's candidates in our DFT code, with other functionals' single points (84 atoms): 5,317 s on 32 vCPUs (AMD EPYC 9755).", "relaxations with a learned potential, and not DFT (84 atoms): 1 s on one shared H100."]}